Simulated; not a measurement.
{"formula": "KC6O3NH2Cl2", "space_group": "P-1", "property": "electric field gradients and quadrupole couplings", "method": {"name": "r²SCAN+rVV10", "program": "dft", "known_error": "In our tests on 74 crystals, 83 quadrupole couplings of various elements lay typically 10% from the measured ones, and within 25% four times in five, though small ones can be far off."}, "notes": ["The gradients are for atoms at rest. Vzz is the tensor's principal value of largest size. A coupling is the size of eQVzz/h, for the isotope's tabulated quadrupole moment Q (Stone, IAEA, INDC(NDS)-0833, 2021). A site's number counts its element's sites in the structure's order.", "Our tests had no ²H, and no ¹⁴N in a molecule. Where water or a CH₃, NH₃ or NH₄ group turns, a measured coupling is an average, and can be far smaller.", "The remaining notes are on the crystal's structure and ground state.", "The gap in r²SCAN+rVV10 is typically 20 to 30% too narrow, by our tests."], "caution": "Some of these results are doubtful; see the notes after them.", "values": {"sites": {"K": {"Vzz_1e21_V_per_m2": 1.63, "asymmetry": 0.99, "isotope": "39K", "quadrupole_coupling_size_MHz": 2.37, "highest_NQR_line_MHz": 1.37}, "C1": {"Vzz_1e21_V_per_m2": 3.36, "asymmetry": 0.75}, "C2": {"Vzz_1e21_V_per_m2": 2.8, "asymmetry": 0.22}, "C3": {"Vzz_1e21_V_per_m2": 2.73, "asymmetry": 0.36}, "C4": {"Vzz_1e21_V_per_m2": 3.08, "asymmetry": 0.88}, "C5": {"Vzz_1e21_V_per_m2": 2.8, "asymmetry": 0.38}, "C6": {"Vzz_1e21_V_per_m2": 2.48, "asymmetry": 0.4}, "O1": {"Vzz_1e21_V_per_m2": -15.4, "asymmetry": 0.52, "isotope": "17O", "quadrupole_coupling_size_MHz": 9.54, "highest_NQR_line_MHz": 2.73}, "O2": {"Vzz_1e21_V_per_m2": -20.6, "asymmetry": 0.94, "isotope": "17O", "quadrupole_coupling_size_MHz": 12.7, "highest_NQR_line_MHz": 3.4}, "O3": {"Vzz_1e21_V_per_m2": -21.1, "asymmetry": 0.95, "isotope": "17O", "quadrupole_coupling_size_MHz": 13.1, "highest_NQR_line_MHz": 3.49}, "N": {"Vzz_1e21_V_per_m2": -2.08, "asymmetry": 0.98, "isotope": "14N", "quadrupole_coupling_size_MHz": 1.03, "highest_NQR_line_MHz": 1.02}, "H1": {"Vzz_1e21_V_per_m2": 2.84, "asymmetry": 0.07, "isotope": "2H", "quadrupole_coupling_size_MHz": 0.196, "highest_NQR_line_MHz": 0.15}, "H2": {"Vzz_1e21_V_per_m2": 2.9, "asymmetry": 0.05, "isotope": "2H", "quadrupole_coupling_size_MHz": 0.2, "highest_NQR_line_MHz": 0.153}, "Cl1": {"Vzz_1e21_V_per_m2": 34.9, "asymmetry": 0.12, "Vzz_axis": "towards a neighbouring C", "isotope": "35Cl", "quadrupole_coupling_size_MHz": 69.0, "highest_NQR_line_MHz": 34.6}, "Cl2": {"Vzz_1e21_V_per_m2": 36.0, "asymmetry": 0.1, "Vzz_axis": "towards a neighbouring C", "isotope": "35Cl", "quadrupole_coupling_size_MHz": 71.1, "highest_NQR_line_MHz": 35.6}}}, "structure": {"cell": {"a": 4.321, "b": 6.66, "c": 14.718, "alpha": 88.63, "beta": 81.11, "gamma": 77.17}, "sites": [["K", "2i", 0.1753, 0.2, 0.4474], ["C", "2i", 0.1415, 0.9765, 0.7765], ["C", "2i", 0.1683, 0.0343, 0.8629], ["C", "2i", 0.2543, 0.0741, 0.693], ["C", "2i", 0.3163, 0.1984, 0.8734], ["C", "2i", 0.4188, 0.2339, 0.7097], ["C", "2i", 0.4423, 0.2959, 0.7987], ["O", "2i", 0.2116, 0.0173, 0.6156], ["O", "2i", 0.2809, 0.5346, 0.3474], ["O", "2i", 0.4221, 0.7211, 0.4452], ["N", "2i", 0.4245, 0.6689, 0.364], ["H", "2i", 0.0773, 0.9535, 0.9222], ["H", "2i", 0.4357, 0.5819, 0.1937], ["Cl", "2i", -0.0301, 0.7699, 0.7631], ["Cl", "2i", 0.3469, 0.272, 0.9832]], "relaxed_in": "r²SCAN+rVV10", "starting_structure": "a measured one from the Crystallography Open Database"}, "ground_state": {"method": "r²SCAN+rVV10", "program": "dft", "energy_above_hull_meV_per_atom": 484, "magnetic_order": "none"}, "notes_on_the_results": {"notes": ["By Löwdin's projections, Cl1's p orbital along the axis of Vzz holds 1.27 electrons, and the two across it 1.93 each on average; Cl2's p orbital along the axis of Vzz holds 1.26 electrons, and the two across it 1.94 each on average. These counts move charge from anions to cations, so they compare only between sites with like neighbours, and to about 0.03 electron. In our tests such counts followed large changes of a gradient, but not always those of about 10%.", "Where the asymmetry is near 1, Vzz's sign and axis say little.", "The remaining notes are on the crystal's structure and ground state.", "Its volume ends 7% smaller than in the measured structure from which it began. The calculation leaves out thermal and zero-point expansion."]}, "run_times": {"this_property": ["r²SCAN+rVV10 single point with electric field gradients (30 atoms, 120 k-points): 20 s on 16 vCPUs (AMD EPYC).", "r²SCAN+rVV10 single point (30 atoms, 120 k-points): 26 s on 16 vCPUs (AMD EPYC).", "Together these used 12 vCPU-minutes."]}}